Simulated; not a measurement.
{"step": "Ti(NH)Cl3* → TiCl3* + NH*", "face": "TiN(100)", "about": "Part of a network of reactions for the thermal atomic layer deposition of TiN on itself. The slab was cut from the crystal at rev-vdW-DF2's lattice (a = 4.230 Å), and is 6.4 Å thick, with its lowest 50% of atoms held and N and Ti outermost. In rev-vdW-DF2 it had the lowest surface energy of 6 endings with the film's own formula, of 6 low-index faces that aren't polar, each in its smallest cell. In rev-vdW-DF2's tests of this slab with Cl, CO and an adatom, a finer k-mesh than the energies' moved an energy of adsorption by up to 0.03 eV (1.4%), a wider cell (where the site was the same) by 0.010 eV (0.5%), and more held layers by 0.12 eV (6.2%), where the percentages are of those energies' mean size. Its low work function can bring the program's warning of density in the vacuum, but 7.5 Å more vacuum moved the energies of NH₃, NH₂ and Br by under 0.001 eV (0.1% of their binding). Vibrations are taken on a rigid slab, so by the reduced mass the stretch of a bond to one of its N, other than H's, can be a quarter or more too low.", "method": "Plane-wave PAW DFT in our DFT code. rev-vdW-DF2 made the structures and vibrations, from starts that learned potentials proposed, and r²SCAN+rVV10, optB88-vdW and RPBE are single points on those structures. optB88-vdW is close kin to rev-vdW-DF2, so their agreement shows little, and RPBE has no dispersion, so it binds large fragments too weakly. A star marks what is adsorbed. Each fragment is alone in its cell on a clean face, where a film that grows is crowded and rough. Energies are electronic, with no zero-point energy unless they say so. The slab is Ti48N48, with its lowest 48 atoms held, in a cell of 1.07 nm² by 25 Å, with a dipole correction. Its k-mesh is 2×2 shifted for structures and 3×3 for energies, which are extrapolated from a Gaussian smearing of 0.2 eV. Each energy had a search for lower electronic states. rev-vdW-DF2's also tested for a magnet, and the other methods have spin only where it found one. Wavenumbers are with the slab held still, so by the reduced mass the stretch of a bond to one of its atoms is too low, by up to about half where that atom is much the lighter. Reactants and products are each at their lowest found, and apart, from runs that aren't among those timed here. Atoms count as bonded within 1.22 times the sum of their covalent radii plus 0.1 Å, and hollows of different stacking aren't told apart.", "search": "The learned potential PET-MAD began 18 scans and 40 guesses with the bonds half made, and refined the lowest, which it also tried at 24 other places. Another learned potential climbed from 32 copies of the lowest tops. DFT tried 2 of the lowest paths, and a lower one may exist. Moves between sites and conformers are taken to be faster than the step. One calculator jumped between all these structures, which is the likely cause of any warning on its trajectory's energy.", "known_errors": ["Against 15 barriers of small molecules on Ru, Rh, Ir and NiAl, derived from measurements (three are those of functionals that match molecular beams, one of them RPBE), the mean absolute error was 0.41 eV (46% of the mean size) in rev-vdW-DF2, 0.50 (55%) in r²SCAN+rVV10, 0.35 (39%) in optB88-vdW and 0.16 (18%) in RPBE. On average rev-vdW-DF2 put the 7 from the gas 0.56 eV (77%) too low, the 5 splittings on the surface 0.29 eV (31%) too low and the 3 recombinations 0.28 eV (22%) too high. In rev-vdW-DF2, 29 differences between them of over 0.2 eV (0.87 on average) were 58% off, and 86% had the right sign. So rev-vdW-DF2 missed our pass mark (0.2 eV and 25%, with differences under 50% off and 85% right in sign). RPBE met it. Trends between faces are barely tested. No measured case had a halogen, a precursor or a large ligand, or was on Mo or a silicide.", "In all 26 whole reactions that were checked against tabulated enthalpies (of metal halides, carbonyls and RuO₄), all four methods put the way from the gaseous precursor to the film too far uphill, by a mean 1.6 to 1.9 eV a molecule (47% to 57% of the mean size). Their spread doesn't show this error, and how it's shared among the steps is unknown.", "A random 162 steps were searched again on PET-MAD alone, about three times as hard and from another seed. In rev-vdW-DF2 its top was over 0.1 eV lower (about 14% of a typical barrier) in 24, and that much higher in 11. Only 10 of the lower ones were converged saddles that lead to the products, and those were at most 0.5 eV lower.", "As a test of the program alone, VASP made r²SCAN+rVV10 single points on the same structures for 1099 steps of smaller fragments without spin. Its barriers differed from our DFT code's by a mean 0.004 eV (0.6% of their mean size), and by at most 0.03."], "outcome": "The top is a saddle that was converged on DFT's forces, with a negative curvature along its mode. DFT relaxations from its two sides gave the structures before and after it. Those could stop at 0.05 eV/Å, so either may be a shelf and no true minimum.", "top_above_the_reactants_eV": {"rev-vdW-DF2": 2.5, "r²SCAN+rVV10": 2.65, "optB88-vdW": 2.49, "RPBE": 2.5, "range": "0.16 eV, 6% of their mean size (0.16 eV without RPBE)"}, "reaction_energy_eV": {"rev-vdW-DF2": 2.0, "r²SCAN+rVV10": 2.0, "optB88-vdW": 1.94, "RPBE": 1.68, "range": "0.32 eV, 17% of their mean size (0.06 eV without RPBE)", "signs": "agree"}, "rates": {"about": "By transition-state theory, at kT/h over the highest in free energy of the top and the two sides, with no tunnelling, diffusion or count of equivalent paths. Where two fragments meet, a constant is per site, and is to be multiplied by both coverages. The adsorbate's atoms vibrate harmonically on a rigid slab, with imaginary modes and those under 50 cm⁻¹ raised to that, which understates the entropy of what is loosely bound.", "°C": [200, 300, 400], "forward": {"rev-vdW-DF2_zero_point_change_to_the_top_eV": -0.02, "rev-vdW-DF2_prefactor_over_the_top_at_300_°C_per_s": "7.8e+12", "log10_rate_constant_per_s": {"rev-vdW-DF2": [-13.6, -9.0, -5.7], "r²SCAN+rVV10": [-15.2, -10.3, -6.8], "optB88-vdW": [-13.5, -8.9, -5.6], "RPBE": [-13.5, -8.9, -5.7], "range": [1.7, 1.4, 1.2], "range_without_RPBE": [1.7, 1.4, 1.2]}}, "backward": {"rev-vdW-DF2_zero_point_change_to_the_top_eV": 0.01, "rev-vdW-DF2_prefactor_over_the_top_at_300_°C_per_s": "6.1e+11", "log10_rate_constant_per_s": {"rev-vdW-DF2": [6.4, 7.3, 8.0], "r²SCAN+rVV10": [4.8, 6.0, 6.8], "optB88-vdW": [5.8, 6.8, 7.6], "RPBE": [3.0, 4.5, 5.6], "range": [3.4, 2.8, 2.4], "range_without_RPBE": [1.6, 1.3, 1.2]}}}, "in_rev-vdW-DF2": {"apart": {"Ti(NH)Cl3*": "Ti to 1 N and 4 Ti; Cl to 1 Ti (×3); N to 1 Ti", "TiCl3*": "Ti to 1 N and 4 Ti; Cl to 1 Ti (×3)", "NH*": "N to 1 Ti"}, "along_the_path": {"before": {"eV_against_the_top_on_the_structures_mesh": -2.53, "parting_Ti1–N5_Å": 1.85, "bonded": "Ti to 1 N and 4 Ti; Cl to 1 Ti (×3); N to 1 Ti"}, "top": {"eV_against_the_top_on_the_structures_mesh": 0.0, "parting_Ti1–N5_Å": 3.22, "bonded": "Ti to 1 N and 4 Ti; Cl to 1 Ti (×3); N to 2 Ti"}, "after": {"eV_against_the_top_on_the_structures_mesh": 0.0, "parting_Ti1–N5_Å": 3.52, "bonded": "Ti to 1 N and 4 Ti; Cl to 1 Ti (×3); N to 2 Ti"}}, "at_the_top": {"bonds_to_the_slab_Å": {"Ti1–N(s)": [1.95], "Ti1–Ti(s)": [2.98, 2.98, 2.98, 3.06], "Cl2–Ti(s)": [2.61], "Cl3–Ti(s)": [2.59], "Cl4–Ti(s)": [2.51], "N5–Ti(s)": [2.02, 2.12]}, "own_bonds_Å": {"Ti1–Cl2": 2.34, "Ti1–Cl3": 2.35, "Ti1–Cl4": 2.35, "N5–H6": 1.03}, "bader_charge_e": -1.28, "bader_charges_e": {"Ti1": 1.61, "Cl2": -0.67, "Cl3": -0.67, "Cl4": -0.64, "N5": -1.23, "H6": 0.31}, "work_function_eV": {"clean": 3.17, "with_it": 4.23}, "d_band_centre_of_the_bonded_atoms_when_clean_eV": 0.79, "largest_move_of_a_slab_atom_Å": 0.31, "wavenumbers_cm-1": "23i 81 87 92 144 151 156 161 187 251 300 310 347 373 484 657 802 3278", "structure_Å": "Ti1 0.00 0.00 2.03; Cl2 -2.27 -0.12 2.57; Cl3 2.22 0.57 2.52; Cl4 0.36 -2.27 2.49; N5 0.27 3.19 1.64; H6 1.07 2.79 2.17; Ti(s) -2.23 -0.42 -0.02; Ti(s) -0.50 2.18 0.06; Ti(s) 2.08 0.40 -0.05; Ti(s) 0.32 -2.14 -0.01; N(s) -0.08 0.02 0.08; Ti(s) 1.07 4.44 0.13"}}, "run_times": ["a search for a fragment's poses with the learned potential PET-MAD (102 atoms): 626 s on 16 vCPUs (Intel Xeon).", "a search for a step's saddles with the learned potential PET-MAD (102 atoms): 1,225 s on 16 vCPUs (Intel Xeon).", "rev-vdW-DF2 search for a saddle and its ends in our DFT code, with the learned potential PET-MAD choosing the steps, 2 runs (102 atoms): 1,160 to 2,408 s each on 16 vCPUs (Intel Xeon).", "rev-vdW-DF2 relaxation of a slab in our DFT code (96 atoms): 72 s on 16 vCPUs (Intel Xeon).", "rev-vdW-DF2 single point on a slab in our DFT code, with a search for lower electronic states, 3 runs (96 to 102 atoms): 53 to 339 s each on 16 vCPUs (AMD EPYC, Intel Xeon).", "r²SCAN+rVV10 single point on a slab in our DFT code, with a search for lower electronic states, 2 runs (96 to 102 atoms): 141 to 164 s each on 16 vCPUs (AMD EPYC).", "optB88-vdW single point on a slab in our DFT code, with a search for lower electronic states, 2 runs (96 to 102 atoms): 53 to 162 s each on 16 vCPUs (AMD EPYC, Intel Xeon).", "RPBE single point on a slab in our DFT code, with a search for lower electronic states, 2 runs (96 to 102 atoms): 57 to 125 s each on 16 vCPUs (Intel Xeon).", "searches for saddles and their ends with a learned potential, and not DFT (102 atoms): 23 s on one shared H100.", "rev-vdW-DF2 force constants of an adsorbate by finite differences in our DFT code (102 atoms): 841 s on 16 vCPUs (Intel Xeon)."]}